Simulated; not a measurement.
{"material": "amorphous SiO₂/largely crystalline HfO₂ with an oxide layer of 75% Tm and 25% C", "family": "dipole layers between amorphous silica and largely crystalline hafnia", "design": {"dopant": "Tm", "codopant": "C", "share": 25}, "added_cations_1e14_per_cm2": {"C": 1.81, "Tm": 5.44}, "method": "Learned potentials made this structure. NEP89 quenched the two films, and PET-MAD relaxed them, and then, with every mass set to 25 u, melted the middle of the stack at 5000 K, held it at 3200 K for 4.5 ps, cooled it to 1400 K in 9 ps and then to 100 K, and relaxed it. r²SCAN in our DFT code at 500 eV (PAW, Γ point, dipole correction) then relaxed it for up to 12 steps, towards 0.12 eV/Å. Atoms tagged 0 stayed where the potentials put them, and those tagged 2 moved as one body. The undoped stacks' and crystalline oxides' values were calculated beforehand in our DFT code, with the same PAW files. A threshold shift is the vacuum step of a blank, which is the same stack with a layer of HfO₂, less this stack's. The learned potential is poor for open 4f shells, so it melted Lu in place of Tm, and only the DFT relaxation tells the two apart. There Tm is trivalent, with its 4f electrons held in the core, so their levels are left out of the gap. In trials with C alone, no chain of bonds joined the silica to the hafnia in 12 of 16 cells. The shift of such a cell is that of two separate faces with the oxide between them, and not of a bonded gate stack. About half of the carbon was free CO₂.", "check_against_measurements": "This method missed its check: for six elements, differences between mean shifts were 0.32 V off, where 0.25 was allowed and predicting no change gives 0.44. That supports a large change's direction, and not its size. The other quantities are unchecked. No measured shift was compared for C. No measured shift was compared for Tm.", "limits": "There is no silicon channel, gate metal or fixed charge, and the layer was put at the interface by hand. The potentials have no explicit long-range electrostatics. PET-MAD's energies favour large dipoles more than r²SCAN's do, so it probably exaggerates differences between layers. The slab's free faces can set its gap. The melt's height is fixed by an assumed volume for each oxide, which the added thickness mostly repeats.", "note": "This is one small glass. Its step scatters from glass to glass by 0.6 to 1.2 V, depending on the layer, so only the mean of many is a prediction. A state's shares are as our DFT code divides it among the atoms, and another division would give other shares.", "caution": "Some of these results are doubtful; see the notes after them.", "zero_of_the_shifts": "The blank only adds HfO₂ to HfO₂, which should shift nothing, yet its vacuum step lies 0.26 ± 0.05 V from that of the stack with no layer, for an unknown cause. So the zero of these shifts is unsure by about that much, and those from the blank were mostly more negative than the measured ones.", "threshold_shift_of_all_cells_V": {"mean": -0.318, "standard_error": 0.092, "cells": 124, "mean_from_the_stack_with_no_layer": -0.047}, "r2SCAN": {"vacuum_step_hafnia_less_silica_eV": -0.868, "slab_gap_eV": 4.126, "highest_filled_state_shares": {"O": 0.93, "Si": 0.0, "Hf": 0.01, "Tm": 0.05, "C": 0.0}, "lowest_empty_state_shares": {"O": 0.39, "Si": 0.0, "Hf": 0.61, "Tm": 0.0, "C": 0.0}, "threshold_shift_V": -0.158, "largest_force_left_eV_per_angstrom": 0.408, "dopants": {"C": {"effective_coordination_number": 2.49, "oxygen_bond_angstrom": 1.221, "share_of_its_oxygens_on_Si": 0.0, "share_of_its_oxygens_on_Hf": 0.2}, "Tm": {"effective_coordination_number": 4.83, "oxygen_bond_angstrom": 2.176, "share_of_its_oxygens_on_Si": 0.24, "share_of_its_oxygens_on_Hf": 0.62}}, "Si_O_Si_bridges": 45, "oxygens_on_one_Si": 6, "O_O_bonds": 0}, "structure_from_the_learned_potentials": {"cell_angstrom": [10.5, 10.5, 29.0], "elements": "O Si O Si O O O O O O Si O Si O O O O Si O Si O O O Si O O Si O O O O Si Si Si O O Si O Si O O O O O O O Si Si Si O Si O Si Si O Si O O O O Si O Si Si O O O O O O Si O O Hf O O O O O O O Hf O O Hf O O Hf Hf Hf Hf O O O O O Hf O O O O O Hf O Hf Hf Hf O Hf O Hf Hf O O O Hf O Hf Hf O O O O Hf O O O O O O Hf O O Hf O O Hf O O Hf Hf O O O O O O Tm Tm Tm Tm O Tm Tm C O O O O O O O O O C", "tags": "100011000101101101011011100110011111000111001110001001111000010000000100112112122211122211122211212112212121122112112112212212222112221121122211111111111111111111111", "positions_angstrom": [[1.065, 3.462, 9.903], [8.499, 0.38, 6.253], [6.005, 5.307, 7.845], [9.253, 5.872, 6.788], [9.209, 3.527, 11.082], [6.991, 3.596, 9.668], [2.183, 1.842, 8.033], [8.112, 10.235, 7.696], [0.698, 2.908, 6.113], [5.991, 8.832, 8.767], [9.8, 2.844, 6.96], [8.26, 8.454, 10.325], [0.986, 2.007, 9.138], [5.594, 0.103, 7.226], [0.876, 2.537, 12.341], [1.554, 10.417, 12.633], [1.512, 9.627, 7.702], [4.903, 8.269, 9.836], [10.091, 1.973, 8.297], [9.044, 7.147, 9.693], [4.388, 4.216, 9.612], [7.318, 10.379, 5.241], [6.961, 0.298, 9.972], [5.781, 4.862, 13.064], [7.05, 4.652, 12.088], [7.854, 5.862, 5.955], [1.434, 7.113, 5.938], [9.053, 6.534, 14.944], [3.272, 8.558, 9.548], [1.994, 0.681, 5.673], [9.397, 4.352, 7.326], [1.142, 6.516, 11.394], [0.629, 0.957, 11.918], [0.298, 3.651, 11.331], [8.039, 1.096, 14.63], [4.968, 6.668, 10.075], [5.011, 2.874, 6.038], [5.503, 6.865, 5.737], [4.252, 7.87, 5.745], [9.55, 0.802, 12.294], [1.327, 5.606, 16.329], [0.89, 0.891, 10.293], [9.069, 6.907, 8.051], [4.816, 9.271, 5.029], [0.077, 7.114, 10.313], [5.943, 6.164, 13.959], [7.886, 4.392, 10.764], [2.5, 8.381, 8.094], [2.096, 2.129, 6.429], [8.59, 2.023, 6.23], [4.037, 5.461, 10.622], [5.71, 4.23, 5.456], [5.738, 3.947, 8.721], [8.71, 0.07, 13.482], [8.292, 5.839, 10.223], [7.132, 9.481, 11.011], [2.503, 6.006, 10.638], [1.685, 7.072, 7.558], [0.053, 6.23, 5.82], [9.991, 10.393, 5.946], [1.025, 9.971, 6.172], [4.426, 5.008, 12.133], [6.66, 10.376, 8.408], [6.28, 5.552, 6.244], [3.852, 8.416, 7.212], [5.303, 1.534, 5.156], [3.381, 3.003, 6.004], [5.571, 2.79, 7.582], [1.128, 8.597, 5.343], [1.341, 7.317, 12.767], [5.718, 0.02, 5.603], [2.946, 6.941, 5.252], [9.627, 5.467, 18.171], [6.347, 2.352, 15.353], [6.368, 9.215, 22.151], [4.037, 9.588, 14.002], [10.108, 0.349, 17.943], [6.365, 3.968, 22.152], [7.378, 8.048, 15.457], [8.118, 3.642, 23.963], [8.118, 8.894, 23.964], [4.616, 5.082, 22.446], [4.762, 0.93, 15.056], [1.119, 0.06, 20.214], [1.088, 9.515, 18.204], [9.866, 9.216, 22.147], [1.124, 1.2, 23.91], [8.116, 10.331, 22.437], [2.613, 7.067, 16.752], [2.767, 1.565, 19.78], [8.006, 4.236, 18.202], [9.87, 1.242, 21.956], [4.618, 1.2, 23.91], [2.864, 3.969, 22.153], [5.064, 3.051, 16.713], [6.679, 2.95, 18.972], [4.618, 10.33, 22.438], [4.533, 10.489, 20.316], [1.115, 3.64, 23.971], [7.532, 9.84, 12.557], [7.98, 7.718, 19.693], [6.367, 6.492, 21.961], [2.866, 7.746, 23.542], [9.432, 2.785, 18.468], [2.866, 2.493, 23.538], [4.745, 3.929, 18.543], [9.867, 2.496, 23.538], [4.863, 7.816, 19.728], [9.97, 1.313, 19.8], [1.112, 8.893, 23.965], [1.117, 5.081, 22.445], [9.685, 6.639, 19.813], [1.364, 8.658, 16.375], [2.869, 1.246, 21.95], [8.125, 0.513, 20.277], [3.059, 6.552, 19.874], [4.612, 3.64, 23.966], [6.448, 6.584, 19.867], [4.481, 9.384, 18.46], [9.87, 3.965, 22.152], [8.11, 1.203, 23.908], [1.197, 5.624, 20.136], [1.123, 6.453, 23.914], [1.115, 10.332, 22.437], [2.618, 8.107, 18.659], [2.871, 6.496, 21.958], [2.865, 9.22, 22.156], [9.866, 6.492, 21.961], [8.118, 6.452, 23.916], [9.723, 9.601, 14.29], [6.239, 1.187, 19.8], [6.365, 1.243, 21.952], [4.618, 8.89, 23.964], [6.368, 7.744, 23.542], [0.073, 8.182, 19.124], [4.532, 2.512, 20.004], [9.867, 7.748, 23.54], [4.631, 5.25, 20.329], [4.501, 8.213, 16.75], [6.365, 2.495, 23.536], [8.119, 5.082, 22.443], [4.617, 6.449, 23.92], [2.882, 0.222, 18.183], [1.053, 2.634, 19.915], [3.118, 6.949, 14.809], [5.836, 3.492, 13.936], [5.599, 8.88, 11.209], [1.279, 9.042, 14.11], [0.937, 4.117, 18.119], [2.93, 2.425, 16.025], [1.779, 5.316, 14.264], [3.358, 5.609, 18.118], [5.042, 7.833, 14.742], [9.514, 1.756, 16.445], [3.809, 0.126, 14.697], [2.887, 3.032, 18.173], [7.874, 3.24, 16.361], [8.065, 5.151, 20.29], [6.321, 5.439, 18.17], [0.786, 2.738, 16.379], [2.623, 0.393, 15.087], [0.6, 5.075, 12.066], [5.994, 0.106, 18.139], [2.946, 3.778, 14.556], [8.219, 7.286, 15.18]]}, "structure_after_r2SCAN": {"cell_angstrom": [10.5, 10.5, 29.0], "elements": "O Si O Si O O O O O O Si O Si O O O O Si O Si O O O Si O O Si O O O O Si Si Si O O Si O Si O O O O O O O Si Si Si O Si O Si Si O Si O O O O Si O Si Si O O O O O O Si O O Hf O O O O O O O Hf O O Hf O O Hf Hf Hf Hf O O O O O Hf O O O O O Hf O Hf Hf Hf O Hf O Hf Hf O O O Hf O Hf Hf O O O O Hf O O O O O O Hf O O Hf O O Hf O O Hf Hf O O O O O O Tm Tm Tm Tm O Tm Tm C O O O O O O O O O C", "tags": "100011000101101101011011100110011111000111001110001001111000010000000100112112122211122211122211212112212121122112112112212212222112221121122211111111111111111111111", "positions_angstrom": [[1.06, 3.507, 9.833], [8.499, 0.38, 6.253], [6.005, 5.307, 7.845], [9.253, 5.872, 6.788], [9.195, 3.47, 11.028], [7.039, 3.578, 9.579], [2.183, 1.842, 8.033], [8.112, 10.235, 7.696], [0.698, 2.908, 6.113], [5.989, 8.824, 8.742], [9.8, 2.844, 6.96], [8.258, 8.416, 10.199], [0.991, 2.015, 9.138], [5.594, 0.103, 7.226], [0.851, 2.702, 12.349], [1.522, 10.599, 12.853], [1.512, 9.627, 7.702], [4.902, 8.256, 9.815], [10.091, 1.973, 8.297], [9.076, 7.123, 9.661], [4.411, 4.191, 9.63], [7.318, 10.379, 5.241], [6.959, 0.289, 9.961], [5.752, 4.52, 12.983], [7.004, 4.6, 11.982], [7.854, 5.862, 5.955], [1.434, 7.113, 5.938], [9.016, 6.788, 14.502], [3.272, 8.55, 9.543], [1.994, 0.681, 5.673], [9.397, 4.352, 7.326], [1.166, 6.569, 11.293], [0.646, 1.065, 12.0], [0.26, 3.725, 11.223], [7.738, 0.907, 14.368], [4.979, 6.654, 10.054], [5.011, 2.874, 6.038], [5.503, 6.865, 5.737], [4.252, 7.87, 5.745], [9.555, 0.878, 12.29], [0.997, 4.811, 16.064], [0.941, 0.982, 10.374], [9.069, 6.907, 8.051], [4.816, 9.271, 5.029], [0.128, 7.132, 10.168], [6.015, 5.526, 14.181], [7.896, 4.362, 10.701], [2.5, 8.381, 8.094], [2.096, 2.129, 6.429], [8.59, 2.023, 6.23], [4.046, 5.456, 10.608], [5.71, 4.23, 5.456], [5.738, 3.947, 8.721], [8.66, 0.028, 13.353], [8.375, 5.809, 10.241], [7.145, 9.409, 10.912], [2.518, 5.986, 10.579], [1.685, 7.072, 7.558], [0.053, 6.23, 5.82], [9.991, 10.393, 5.946], [1.025, 9.971, 6.172], [4.403, 5.008, 12.132], [6.66, 10.376, 8.408], [6.28, 5.552, 6.244], [3.852, 8.416, 7.212], [5.303, 1.534, 5.156], [3.381, 3.003, 6.004], [5.571, 2.79, 7.582], [1.128, 8.597, 5.343], [1.318, 7.526, 12.527], [5.718, 0.02, 5.603], [2.946, 6.941, 5.252], [9.252, 4.731, 17.953], [6.011, 1.945, 15.049], [5.95, 8.455, 21.914], [4.055, 8.884, 13.68], [9.709, -0.384, 17.709], [5.948, 3.208, 21.916], [7.094, 7.902, 15.204], [7.7, 2.882, 23.726], [7.7, 8.134, 23.727], [4.198, 4.323, 22.209], [4.896, 0.236, 14.595], [0.704, -0.71, 19.971], [0.684, 8.784, 17.977], [9.449, 8.456, 21.911], [0.706, 0.44, 23.674], [7.698, 9.571, 22.201], [2.215, 6.312, 16.503], [2.377, 0.825, 19.585], [7.618, 3.525, 18.004], [9.452, 0.482, 21.72], [4.2, 0.44, 23.673], [2.446, 3.21, 21.916], [4.698, 2.353, 16.507], [6.303, 2.197, 18.753], [4.2, 9.57, 22.202], [4.103, 9.744, 20.091], [0.697, 2.88, 23.734], [7.691, 9.627, 12.412], [7.58, 6.982, 19.474], [5.949, 5.733, 21.724], [2.448, 6.986, 23.306], [9.06, 2.064, 18.248], [2.448, 1.733, 23.301], [4.382, 3.197, 18.365], [9.449, 1.736, 23.302], [4.445, 7.076, 19.514], [9.557, 0.562, 19.557], [0.695, 8.133, 23.728], [0.699, 4.321, 22.209], [9.28, 5.901, 19.579], [1.054, 7.986, 16.114], [2.452, 0.486, 21.714], [7.719, -0.241, 20.038], [2.654, 5.818, 19.636], [4.195, 2.88, 23.73], [6.044, 5.865, 19.644], [4.045, 8.656, 18.267], [9.452, 3.205, 21.915], [7.692, 0.443, 23.671], [0.789, 4.87, 19.898], [0.705, 5.693, 23.678], [0.698, 9.572, 22.201], [2.196, 7.382, 18.445], [2.454, 5.736, 21.722], [2.448, 8.461, 21.919], [9.449, 5.732, 21.724], [7.701, 5.692, 23.68], [9.661, 9.786, 14.407], [5.842, 0.439, 19.565], [5.947, 0.483, 21.715], [4.2, 8.13, 23.727], [5.95, 6.984, 23.306], [-0.35, 7.41, 18.801], [4.16, 1.757, 19.809], [9.449, 6.988, 23.303], [4.22, 4.506, 20.104], [4.1, 7.474, 16.591], [5.947, 1.735, 23.299], [7.701, 4.322, 22.206], [4.199, 5.69, 23.684], [2.468, -0.473, 17.945], [0.651, 1.868, 19.711], [2.911, 6.025, 14.641], [5.644, 2.999, 13.494], [5.614, 8.857, 11.167], [1.152, 8.908, 14.066], [0.544, 3.369, 17.947], [2.63, 1.568, 15.99], [1.635, 4.317, 14.103], [2.95, 4.886, 17.892], [4.738, 7.073, 14.663], [9.158, 1.056, 16.199], [3.954, -0.6, 14.435], [2.517, 2.32, 18.039], [7.519, 2.681, 16.164], [7.658, 4.419, 20.066], [5.915, 4.707, 17.969], [0.489, 1.966, 16.179], [2.855, -0.447, 15.097], [0.552, 5.15, 11.938], [5.554, -0.636, 17.912], [2.843, 2.833, 14.443], [8.057, 7.335, 14.845]]}, "notes_on_the_results": {"known_limit": "Where our DFT code holds a lanthanide's 4f shell in the core, it uses pslibrary's PAW files with an added f projector. That projector was set by agreement with VASP, so a repeat in VASP isn't wholly independent. "}, "run_times": ["melt and quench of 2 cells with the learned potential PET-MAD, 64 runs (165 atoms): 2,733 to 6,020 s each on 4 vCPUs (AMD EPYC).", "r²SCAN relaxation in our DFT code, 126 runs (165 atoms): 150 to 1,183 s each on 16 vCPUs (AMD EPYC, Intel Xeon).", "HSE06 single point in our DFT code, 4 runs (165 atoms): 540 to 1,807 s each on 16 vCPUs (AMD EPYC, Intel Xeon)."]}